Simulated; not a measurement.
{"formula": "Ca2RhB10", "space_group": "Pbam", "property": "optical response and colour of a metal", "method": {"name": "r²SCAN", "program": "dft", "known_error": "In our tests on 21 metals, its reflectance near 633 nm missed the measured one by 4 percentage points in the median, but by 19 to 28 in copper, TiN and AuAl₂, and in an earlier test by 38 in VN."}, "notes": ["The spectrum is that of independent particles, without local fields or spin–orbit coupling. The free electrons' damping isn't calculated, but taken as 0.1 eV. The transitions between bands are smeared by 0.1 eV, and their lifetimes, which would smooth peaks and dips, are left out.", "A reflectance is a flat surface's at normal incidence, and the colour is that of its mirror reflection in daylight. They and ε are means over polarisations. The film is free-standing and has that mean ε, and the sunlight is AM1.5G. The sphere is far smaller than the wavelength, and a value for a range is a mean over photon energy.", "The lowest plasmon is taken as the first energy at which ε₁ rises through zero with an ε₂ under 2, or under 5 if that zero is sharp. The strongest peak of energy loss can lie far higher. Over 8 eV ε₁ often grazes zero, so the plasmon can be many eV wide, and another zero could have counted. Its energy hasn't been tested against measurement."], "values": {"unscreened_plasma_energy_of_free_electrons_eV": 3.09, "least_unscreened_plasma_energy_over_polarisations_eV": 2.3, "polarisation_of_plasmon_and_onset": "along c", "lowest_plasmon_eV": 18.01, "interband_onset_eV": null, "reflectance_percent": {"450 nm": 35, "550 nm": 41, "633 nm": 39, "650 nm": 38}, "permittivity_at_633_nm": {"ε1": 8.2, "ε2": 12}, "interband_ε2": {"0.5 eV": 12, "0.75 eV": 11, "1 eV": 9.4, "1.25 eV": 8.7, "1.5 eV": 7.2, "2 eV": 12, "3 eV": 7.9, "5 eV": 5.1}, "colour_CIELAB": {"L*": 69, "a*": -4, "b*": 6, "C*": 7}, "sunlight_absorbed_by_an_opaque_piece_percent": 60, "daylight_through_a_10_nm_film_percent": 35, "width_of_hyperbolic_range_eV": 0.0, "absorption_of_a_small_sphere_in_water_um2_per_um3": {"400 to 700 nm": 16, "700 to 1350 nm": 8.9}, "mean_interband_ε2_from_800_to_2500_nm": 9.7}, "structure": {"cell": {"a": 5.701, "b": 11.405, "c": 4.176}, "sites": [["Ca", "4g", 0.2072, 0.365, 0], ["Rh", "2b", 0, 0, 0.5], ["B", "4h", 0.0518, 0.1922, 0.5], ["B", "4h", 0.118, 0.5441, 0.5], ["B", "4h", 0.1421, 0.6976, 0.5], ["B", "8i", 0.2159, 0.1185, 0.1989]], "relaxed_in": "r²SCAN", "starting_structure": "a calculated one from the Alexandria database"}, "ground_state": {"method": "r²SCAN", "program": "dft", "energy_above_hull_meV_per_atom": 61, "magnetic_order": "none"}, "notes_on_the_results": {"notes": ["The free electrons' plasma energy is 3.09 eV (2.8 along a, 2.3 along b and 3.9 along c). The plasmon is given for light polarised along c, where the crystal conducts best. That polarisation's ε₁ first rises through zero at 1.20 eV, but with an ε₂ of 5.5 that is too damped to count as a plasmon. The lowest zero that is sharp, or has little loss, is the plasmon at 18.01 eV.", "Up to 8 eV, the mean ε₂ of the transitions between bands has local peaks of 13 at 2.2 eV and 7.0 at 6.0 eV. For light polarised along c, the ε₂ of the transitions between bands is already over 1 at 0.3 eV, the lowest energy that is looked at, so no onset is given. A clear window, in which it stays under 1 just above the plasmon, is looked for only where the plasmon lies under 5 eV.", "At 633 nm, by axis, ε is 8.0 + 16i along a, 11 + 14i along b and 5.6 + 6.6i along c. Depending on the polarisation, it reflects 45% along a, 42% along b and 29% along c, a contrast of 16 points.", "Between 0.5 and 5 eV, a small sphere of it in water absorbs with its most prominent peak at 1.06 eV, where its cross-section for each volume is 12 μm² per μm³ and ε is −3.3 + 4.8i for the polarisation that absorbs most. By 5 eV that cross-section has risen further, to 38. The sphere's plasmon needs ε₁ near −3.5 and a small ε₂.", "From 0.50 eV to 1.20 eV, ε₁ is negative for one polarisation and positive for another. But to count as hyperbolic it has to be larger in size than ε₂ in both, and no such range is 0.05 eV wide. Within that stretch it comes nearest at 0.92 eV, where ε is 3.0 + 12i along a, 8.1 + 14i along b and −8.9 + 4.7i along c."]}, "run_times": {"this_property": ["r²SCAN single point with independent-particle optics (26 atoms, 216 k-points, 189 bands, k·p interpolation between the k-points): 63 s on 16 vCPUs (AMD EPYC)."]}}